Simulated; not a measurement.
{"property": "XPS core-level shifts at a defect", "host": "rhombohedral LaAlO₃", "formula": "LaAlO3", "space_group": "R-3c", "defect": "Bi on a site of Al", "symbol": "Bi_Al(0)", "charge": 0, "series": ["Core-level shifts of Bi in rhombohedral LaAlO₃", "Core-level shifts of the host's atoms around a guest on a site of Al in rhombohedral LaAlO₃"], "method": "Every value is calculated by DFT, and not measured, in the plane-wave PAW program VASP 6.6.1. The cell has 160 sites, on a lattice from r²SCAN in our DFT code, with one mean-value k-point, a cutoff of 410 eV and the PAW files Al_GW, Bi_d, La and O. The start is the lowest state of this charge in an earlier search of many sites, shapes and spins, in r²SCAN and HSE06. Its relaxation is in the meta-GGA r²SCAN, as a closed shell. That state's bonds, charges and core levels are used to choose at most three atoms, within 5.5 Å of the defect. On that structure, r²SCAN, the screened hybrid HSE06 and the GGA PBEsol give each one's binding energy as the difference of two total energies (ΔSCF), without and with a whole core hole. Its electron leaves the cell, the valence electrons relax, and the atoms and the other core electrons are held. The hole has no spin, and there is no spin–orbit coupling. Such an energy holds a constant of the PAW file, so only its shift is given, from a reference in the same supercell. Our own code aligns each cell with the perfect one by its far atoms' core levels, and takes out the potential of a charged defect's images, as Kumagai and Oba's point charges (Phys. Rev. B 89, 195205) in the crystal's calculated static permittivity. Bader charges are from critic2, with the smooth valence density summed in the whole density's basins, so they can differ from all-electron ones. The warm-ups start from neutral atoms' density, which in a charged cell draws a harmless warning from VASP's mixer (BRMIX).", "definitions": "A positive shift is to a higher binding energy. It's that between two peaks of one sample, with one Fermi level, in the limit of few defects. A defect that moves the Fermi level also moves all the peaks together, which isn't counted. A charged defect's own potential is counted, with no screening by free carriers or by a nearby defect of the other sign. The initial-state part is from the Kohn–Sham core level in the ground state, and the screening part is the rest, which is negative where the electrons screen the hole better than at the reference. The final state is the one that an SCF with a closed shell reached, and there are no satellites, widths or intensities. Few atoms lie beside a dilute defect, so a shift doesn't show that its peak could be seen. A small v is a vacancy.", "lab_check": "This method missed its lab check, whose mark was a mean miss of 25%. On 36 shifts of a host's atom with one or two known bonds changed, r²SCAN's mean miss was 0.63 eV, or 56% of the measured shifts' mean size (59% in HSE06 and 52% in PBEsol). Of the 34 that were measured at 0.3 eV or more, it gave 33 the right sign and 1 almost no shift, but it gave the smaller shift of Si–H in silicon the wrong sign. All are lines of O, C, Si, Ge or As, so no metal's line was checked, and none was measured at a lone defect in a bulk crystal. They are of the same bond at a surface, at an interface or in a film, where its strain, screening and charge differ. Our shift was too large in 13 of the 14 where our defect was charged (mostly O–H), and too small in 15 of the 22 where it was neutral. On 6 shifts between two forms of a guest, mostly in heavily doped or implanted samples, r²SCAN's mean miss was 2.55 eV (89%), with every sign right. Most of that miss is from two shifts in SiO₂ between forms of opposite charge, which it made about 2.5 times too large.", "known_error": "In our tests in r²SCAN, a cell about twice as large moved 35 shifts at 16 charged defects by a mean 0.02 eV (1.5% of their mean size) and at most 0.08, and 12 shifts at 6 neutral ones by a mean 0.04 eV (6%) and at most 0.15, at a deep defect in silicon. A cutoff of 600 eV with harder PAW files for the light elements moved 20 shifts by a mean 0.01 eV (0.7%). Like atoms' core levels in the perfect cells differ by up to 0.04 eV, and mostly by under 0.01, so a shift of under 0.1 eV means little. Searching 47 defects again, with three times the random moves, found a state that was over 0.1 eV lower at 5 of their 154 stable charges (3%), all in oxides.", "notes": ["Bi's PAW file holds its 5s and 5p shells frozen. It wasn't tested, but in our tests on gas molecules such files made W's and Pt's 4f shifts 31 and 4% larger than all-electron ΔSCF's in PySCF.", "In our tests on a few gas molecules, the frozen core of this PAW file for Al put two Al 2p shifts a mean 0.15 eV (12%) off all-electron ΔSCF's in PySCF."], "lines": [{"line": "Bi 4f", "atom": "Bi1", "which": "the defect's own Bi", "neighbours_in_r²SCAN": "6 O at 2.19 to 2.20 Å", "Bader_charge_in_r²SCAN_e": 1.9, "against": "the line of Bi_Al(+2) in the same crystal", "shift_eV": {"r²SCAN": -1.7, "HSE06": -1.83, "PBEsol": -1.59}, "agreement_between_methods": "The three methods agree on the sign. They span 0.24 eV, or 14% of their mean size.", "parts_in_r²SCAN_eV": {"initial_state": -1.8, "screening": 0.1}, "alignment_and_images_included_in_r²SCAN_eV": -0.26, "reference_sites_in_r²SCAN": [{"neighbours": "6 O at 2.03 Å", "Bader_charge_e": 2.65}]}, {"line": "O 1s", "atom": "O7", "which": "the O whose bonds the defect changes most, or one of several such, which is on or near a site of its own, 2.2 Å from the nearest part of the defect", "neighbours_in_r²SCAN": "1 Al at 1.78 Å, 1 Bi at 2.20 Å and 4 La at 2.40 to 3.26 Å", "Bader_charge_in_r²SCAN_e": -1.45, "against": "the line of O in the perfect crystal", "shift_eV": {"r²SCAN": -0.57, "HSE06": -0.57, "PBEsol": -0.53}, "agreement_between_methods": "The three methods agree on the sign. They span 0.04 eV, or 7% of their mean size.", "parts_in_r²SCAN_eV": {"initial_state": -0.25, "screening": -0.32}, "alignment_and_images_included_in_r²SCAN_eV": 0.12, "reference_sites_in_r²SCAN": [{"neighbours": "2 Al at 1.90 Å and 4 La at 2.52 to 2.85 Å", "Bader_charge_e": -1.55}]}, {"line": "Al 2p", "atom": "Al18", "which": "of the Al at and around the defect, the one with the largest initial-state shift, which is on or near a site of its own, 3.8 Å from the nearest part of the defect", "neighbours_in_r²SCAN": "6 O at 1.78 to 1.95 Å", "Bader_charge_in_r²SCAN_e": 2.51, "against": "the line of Al in the perfect crystal", "shift_eV": {"r²SCAN": -0.31, "HSE06": -0.32, "PBEsol": -0.29}, "agreement_between_methods": "The three methods agree on the sign. They span 0.03 eV, or 10% of their mean size.", "parts_in_r²SCAN_eV": {"initial_state": -0.27, "screening": -0.04}, "alignment_and_images_included_in_r²SCAN_eV": 0.12, "reference_sites_in_r²SCAN": [{"neighbours": "6 O at 1.90 Å", "Bader_charge_e": 2.52}]}], "structure_in_r²SCAN": {"shape": "One Bi lies on a 6-fold site of Al, with 6 O at 2.19 to 2.20 Å.", "largest_force_eV_per_Å": 0.03, "nearest_and_most_shifted_atoms": {"columns": "atom, x, y and z (Å from the defect's middle), Bader charge (e), and initial-state shift (eV; Al 2p, Bi 4f, La 3d and O 1s) from its own site in the perfect crystal, or for one of the defect's own atoms from its reference", "rows": ["Bi1 0.000 0.000 0.000 +1.90 -1.80", "O2 -1.265 1.101 -1.405 -1.44 +0.07", "O3 -0.322 -1.650 -1.401 -1.45 +0.07", "O4 1.588 0.541 -1.405 -1.44 +0.07", "O5 1.484 -1.375 0.852 -1.45 -0.25", "O6 -1.933 -0.600 0.850 -1.45 -0.25", "O7 0.450 1.975 0.847 -1.45 -0.25", "La8 0.001 -0.002 3.265 +2.10 +0.15", "La9 -2.794 1.644 0.928 +2.13 -0.09", "La10 2.822 1.596 0.928 +2.13 -0.09", "La11 -0.028 -3.242 0.928 +2.13 -0.09", "La12 0.017 3.193 -1.274 +2.14 -0.19", "La13 -2.774 -1.584 -1.272 +2.14 -0.19", "La14 2.757 -1.613 -1.271 +2.14 -0.19", "La15 0.000 -0.001 -3.454 +2.15 +0.03", "Al16 0.029 3.213 2.051 +2.51 -0.27", "Al17 -2.797 -1.584 2.052 +2.51 -0.27", "Al18 2.770 -1.633 2.052 +2.51 -0.27", "O19 3.039 -3.264 1.047 -1.53 -0.25", "O20 1.308 4.264 1.050 -1.53 -0.25"]}, "references": {"Bi_Al(+2)": "One Bi lies on a 6-fold site of Al, with 6 O at 2.03 Å."}, "primitive_cell_Å": ["-2.6844 1.5498 4.3704", "-2.6844 -1.5498 -4.3704", "0.0000 -3.0997 4.3704"], "supercell_matrix": [[-1, 1, -1], [-1, 1, 3], [3, 1, -1]], "nearest_image_Å": 13.1}, "run_times": ["r²SCAN relaxation in VASP, with core levels and a triplet's single point, 2 runs (160 atoms): 1,631 to 5,246 s each on 16 vCPUs (AMD EPYC).", "r²SCAN relaxation of the perfect cell in VASP, with core levels (160 atoms): 335 s on 16 vCPUs (Intel Xeon).", "r²SCAN single point in VASP, and its Bader charges in critic2, 3 runs (160 atoms): 338 to 2,388 s each on 16 vCPUs (AMD EPYC, Intel Xeon).", "r²SCAN single points without a core hole and with each, in VASP, from a semilocal warm-up, 4 runs (160 atoms): 584 to 1,605 s each on 16 vCPUs (AMD EPYC, Intel Xeon).", "HSE06 single point without a core hole, in VASP, from a semilocal warm-up, 3 runs (160 atoms): 1,809 to 3,655 s each on 16 vCPUs (AMD EPYC, Intel Xeon).", "HSE06 single point with a core hole, in VASP, from a semilocal warm-up, 6 runs (160 atoms): 1,308 to 2,788 s each on 16 vCPUs (AMD EPYC, Intel Xeon).", "PBEsol single points without a core hole and with each, in VASP, from a semilocal warm-up, 4 runs (160 atoms): 417 to 741 s each on 16 vCPUs (AMD EPYC, Intel Xeon).", "PBEsol single point without a core hole, in VASP, from a semilocal warm-up (160 atoms): 353 s on 16 vCPUs (AMD EPYC)."]}